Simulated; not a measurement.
{"material": "amorphous SiO₂/largely crystalline HfO₂ with an oxide layer of La, at 10.9×10¹⁴ cations/cm²", "family": "thinner and thicker dipole layers between amorphous silica and largely crystalline hafnia", "design": {"dopant": "La", "codopant": null, "share": 50, "cations": 12}, "added_cations_1e14_per_cm2": {"La": 10.88}, "method": "Learned potentials made this structure. NEP89 quenched the two films, and PET-MAD relaxed them, and then, with every mass set to 25 u, melted the middle of the stack at 5000 K, held it at 3200 K for 4.5 ps, cooled it to 1400 K in 9 ps and then to 100 K, and relaxed it. r²SCAN at 500 eV (PAW, Γ point, dipole correction) then relaxed it for up to 12 steps, towards 0.12 eV/Å. Atoms tagged 0 stayed where the potentials put them, and those tagged 2 moved as one body. The undoped stacks' and crystalline oxides' values were calculated beforehand in the DFT code, with the same PAW files. A threshold shift is the vacuum step of a blank, which is the same stack with a layer of HfO₂, less this stack's. The blank's layer has as many cations as this one. What HSE06 adds to the blank is taken from a blank with eight. No cell was tested for whether bonds still join the silica to the hafnia.", "check_against_measurements": "At this dose the method failed its check. With La, Al and Y, mean shifts from the blank were 0.37 V off, where predicting no shift gives 0.29, though the three came out in the measured order. From the stack with no layer, which wasn't the check's zero, they were 0.20 V off. The measured values were interpolated or scaled from other doses, and the other elements and quantities are unchecked at this one. Measured with La alone, in other stacks: −55 mV for each 10¹⁴/cm² (Suarez-Segovia et al., IEEE Electron Device Letters), and −0.35 V from a cap of unknown dose (Sato et al., VLSI Symposium 2008).", "limits": "There is no silicon channel, gate metal or fixed charge, and the layer was put at the interface by hand. The potentials have no explicit long-range electrostatics. PET-MAD's energies favour large dipoles more than r²SCAN's do, so it probably exaggerates differences between layers. The slab's free faces can set its gap. The melt's height is fixed by an assumed volume for each oxide, which the added thickness mostly repeats.", "note": "This is one small glass. Its step scatters from glass to glass by 0.6 to 1.2 V, depending on the layer, so only the mean of many is a prediction. A state's shares are as the DFT code divides it among the atoms, and another division would give other shares.", "zero_of_the_shifts": "The blank only adds HfO₂ to HfO₂, which should shift nothing, yet its vacuum step lies 0.41 ± 0.05 V from that of the stack with no layer, for an unknown cause. So the zero of these shifts is unsure by about that much, and those from the blank were mostly more negative than the measured ones.", "threshold_shift_of_all_cells_V": {"mean": -0.911, "standard_error": 0.063, "cells": 128, "mean_from_the_stack_with_no_layer": -0.501}, "r2SCAN": {"vacuum_step_hafnia_less_silica_eV": -0.459, "slab_gap_eV": 4.152, "highest_filled_state_shares": {"O": 0.95, "Si": 0.0, "Hf": 0.04, "La": 0.01}, "lowest_empty_state_shares": {"O": 0.39, "Si": 0.01, "Hf": 0.31, "La": 0.29}, "threshold_shift_V": -1.105, "largest_force_left_eV_per_angstrom": 0.083, "dopants": {"La": {"effective_coordination_number": 5.72, "oxygen_bond_angstrom": 2.459, "share_of_its_oxygens_on_Si": 0.55, "share_of_its_oxygens_on_Hf": 0.52}}, "Si_O_Si_bridges": 36, "oxygens_on_one_Si": 24, "O_O_bonds": 0}, "structure_from_the_learned_potentials": {"cell_angstrom": [10.5, 10.5, 31.0], "elements": "O O O O O O Si O O O O O Si Si O O Si O O Si O O Si Si O O O Si O Si Si O O O O O Si O O O Si O O Si Si Si O Si Si Si Si Si O O Si Si O O O O O Si O O Si O O O O O O O Hf O Hf Hf O Hf Hf Hf O Hf O O O O O O O Hf Hf O Hf Hf O O O O Hf O O O Hf O O O O Hf O O O O O Hf O O O Hf Hf Hf O Hf O O O Hf Hf O O O O O O O O O O Hf Hf O O O Hf O La La O O O O La La La O La O O La O O La La O O O La O O O La La O O O", "tags": "110111010000111101000011111101010110011010100010111110011111100110000001211121212222122121212111212211212112111221112111122221221122122221211122111111111111111111111111111111", "positions_angstrom": [[7.044, 3.769, 11.307], [2.035, 0.322, 15.933], [5.738, 10.232, 6.252], [6.96, 3.389, 13.905], [6.736, 6.576, 15.855], [3.93, 0.653, 10.887], [6.43, 6.566, 7.48], [6.809, 5.88, 12.852], [1.25, 0.537, 7.365], [0.655, 1.933, 5.245], [3.642, 8.702, 6.69], [6.142, 5.999, 9.002], [3.145, 0.807, 14.855], [4.924, 6.516, 9.963], [10.075, 1.284, 9.032], [3.069, 10.248, 13.634], [0.728, 7.141, 7.881], [2.194, 1.737, 9.458], [9.621, 7.134, 5.335], [8.644, 1.46, 8.219], [10.139, 5.967, 7.639], [3.02, 0.403, 5.572], [3.502, 4.649, 11.99], [8.528, 0.954, 13.408], [9.33, 10.007, 13.334], [8.37, 1.552, 11.92], [10.249, 9.04, 11.088], [6.418, 4.288, 12.692], [0.461, 9.756, 5.139], [6.39, 7.445, 12.491], [0.999, 1.764, 8.402], [4.041, 5.333, 10.607], [2.16, 6.698, 7.229], [0.908, 7.296, 9.497], [4.689, 0.924, 15.534], [4.944, 6.432, 6.766], [1.363, 0.512, 5.749], [7.901, 2.38, 9.35], [9.887, 7.3, 13.1], [7.773, 0.113, 7.993], [3.202, 0.375, 9.51], [8.379, 9.39, 5.823], [8.721, 8.782, 16.474], [7.14, 9.61, 6.88], [4.124, 10.233, 6.63], [3.674, 7.267, 7.401], [5.562, 8.103, 13.701], [10.28, 2.947, 6.23], [9.845, 3.309, 15.217], [9.324, 8.638, 12.385], [1.246, 8.497, 10.582], [8.319, 2.852, 10.871], [2.77, 2.281, 14.254], [0.056, 8.493, 7.286], [9.87, 8.713, 5.833], [5.458, 5.666, 16.243], [0.086, 4.377, 14.22], [8.702, 4.135, 15.998], [2.311, 3.63, 11.591], [7.738, 8.309, 12.13], [5.78, 0.842, 18.739], [9.252, 5.818, 6.282], [8.962, 2.128, 6.768], [5.481, 7.433, 11.156], [7.363, 1.248, 18.55], [9.746, 4.379, 5.639], [3.961, 7.389, 8.996], [6.796, 8.162, 7.543], [7.65, 5.815, 6.688], [4.055, 0.388, 8.123], [0.745, 3.134, 7.545], [2.077, 9.682, 9.802], [5.22, 6.689, 24.33], [8.514, 6.999, 22.237], [5.082, 0.352, 20.697], [4.687, 7.819, 18.6], [5.22, 2.805, 25.804], [7.27, 9.071, 21.994], [3.47, 4.101, 25.434], [6.273, 2.284, 15.411], [1.72, 2.806, 25.806], [6.972, 9.352, 25.431], [10.47, 0.322, 24.045], [6.97, 2.852, 23.849], [7.192, 0.69, 14.29], [5.223, 8.057, 25.801], [5.22, 10.498, 25.856], [9.503, 6.501, 17.552], [3.468, 2.851, 23.849], [8.214, 7.737, 18.585], [3.47, 9.352, 25.431], [7.656, 5.873, 19.309], [6.968, 4.102, 25.434], [6.962, 5.924, 21.266], [5.139, 1.866, 22.172], [1.721, 4.186, 22.091], [3.47, 0.324, 24.042], [7.051, 0.477, 21.106], [8.718, 6.688, 24.332], [10.474, 8.102, 23.845], [1.669, 1.535, 22.218], [8.964, 1.898, 22.205], [10.471, 9.349, 25.433], [10.496, 2.902, 20.143], [3.472, 5.574, 24.044], [9.895, 8.152, 19.637], [3.392, 4.095, 20.228], [1.72, 6.688, 24.329], [3.373, 2.845, 17.393], [3.258, 6.986, 19.961], [6.404, 8.535, 17.87], [8.721, 8.057, 25.802], [8.72, 10.498, 25.861], [7.141, 2.636, 21.636], [3.558, 8.491, 17.203], [1.835, 6.832, 22.171], [10.471, 2.849, 23.852], [10.236, 3.702, 21.922], [10.422, 7.74, 21.596], [1.983, 5.449, 20.454], [5.021, 5.918, 17.841], [5.222, 1.438, 24.331], [3.472, 8.101, 23.847], [1.72, 5.247, 25.857], [5.22, 5.248, 25.858], [3.38, 8.245, 21.656], [1.72, 1.438, 24.333], [8.722, 2.807, 25.806], [6.918, 8.015, 20.357], [5.281, 6.757, 22.174], [8.717, 5.247, 25.86], [6.969, 5.574, 24.044], [10.446, 5.655, 20.815], [6.974, 8.102, 23.846], [1.72, 8.056, 25.8], [6.973, 0.326, 24.043], [1.721, 10.497, 25.859], [3.158, 2.757, 21.754], [10.469, 4.102, 25.435], [3.524, 1.524, 20.151], [1.559, 9.133, 21.321], [9.212, 9.459, 21.868], [8.722, 1.439, 24.334], [10.468, 5.574, 24.046], [2.168, 1.392, 12.092], [5.077, 3.662, 18.794], [8.651, 0.297, 18.718], [1.402, 5.368, 18.472], [5.941, 4.187, 20.999], [1.958, 7.859, 11.849], [10.074, 0.334, 16.709], [3.144, 0.541, 17.979], [2.39, 4.173, 15.915], [7.494, 2.646, 19.415], [6.518, 9.104, 15.65], [0.958, 10.324, 18.381], [4.813, 4.031, 12.705], [0.04, 0.461, 20.633], [4.103, 5.902, 15.397], [8.311, 4.359, 21.787], [1.208, 7.589, 17.8], [9.184, 6.425, 15.288], [5.714, 4.017, 16.294], [9.486, 1.894, 14.391], [9.686, 3.681, 11.072], [2.934, 7.717, 14.08], [1.183, 6.978, 15.617], [0.323, 2.794, 16.422], [2.711, 5.617, 13.017], [9.5, 4.378, 18.584], [0.491, 5.312, 11.999], [5.085, 9.462, 22.129], [7.405, 1.601, 16.906], [4.028, 9.341, 19.825]]}, "structure_after_r2SCAN": {"cell_angstrom": [10.5, 10.5, 31.0], "elements": "O O O O O O Si O O O O O Si Si O O Si O O Si O O Si Si O O O Si O Si Si O O O O O Si O O O Si O O Si Si Si O Si Si Si Si Si O O Si Si O O O O O Si O O Si O O O O O O O Hf O Hf Hf O Hf Hf Hf O Hf O O O O O O O Hf Hf O Hf Hf O O O O Hf O O O Hf O O O O Hf O O O O O Hf O O O Hf Hf Hf O Hf O O O Hf Hf O O O O O O O O O O Hf Hf O O O Hf O La La O O O O La La La O La O O La O O La La O O O La O O O La La O O O", "tags": "110111010000111101000011111101010110011010100010111110011111100110000001211121212222122121212111212211212112111221112111122221221122122221211122111111111111111111111111111111", "positions_angstrom": [[7.191, 3.927, 11.215], [2.3, 0.5, 15.84], [5.738, 10.232, 6.252], [7.288, 3.6, 13.801], [6.984, 6.759, 15.711], [3.966, 0.7, 10.868], [6.43, 6.566, 7.48], [6.949, 6.074, 12.709], [1.25, 0.537, 7.365], [0.655, 1.933, 5.245], [3.642, 8.702, 6.69], [6.142, 5.999, 9.002], [3.416, 0.972, 14.766], [4.996, 6.621, 9.978], [10.079, 1.257, 9.016], [3.279, 10.403, 13.558], [0.728, 7.141, 7.881], [2.2, 1.751, 9.447], [9.621, 7.134, 5.335], [8.644, 1.46, 8.219], [10.139, 5.967, 7.639], [3.02, 0.403, 5.572], [3.681, 4.729, 12.081], [8.772, 1.14, 13.304], [9.576, 10.189, 13.226], [8.611, 1.731, 11.819], [10.354, 9.161, 10.985], [6.628, 4.465, 12.62], [0.461, 9.756, 5.139], [6.524, 7.645, 12.397], [0.999, 1.764, 8.402], [4.186, 5.463, 10.72], [2.16, 6.698, 7.229], [0.925, 7.308, 9.488], [4.96, 1.074, 15.417], [4.944, 6.432, 6.766], [1.363, 0.512, 5.749], [7.96, 2.47, 9.296], [9.99, 7.445, 12.982], [7.773, 0.113, 7.993], [3.231, 0.404, 9.511], [8.379, 9.39, 5.823], [8.978, 8.963, 16.289], [7.14, 9.61, 6.88], [4.124, 10.233, 6.63], [3.674, 7.267, 7.401], [5.702, 8.278, 13.62], [10.28, 2.947, 6.23], [10.081, 3.489, 15.139], [9.453, 8.805, 12.303], [1.318, 8.537, 10.527], [8.469, 3.019, 10.771], [3.021, 2.439, 14.176], [0.056, 8.493, 7.286], [9.87, 8.713, 5.833], [5.714, 5.848, 16.119], [0.303, 4.554, 14.13], [8.959, 4.323, 15.94], [2.513, 3.716, 11.601], [7.856, 8.551, 12.077], [6.105, 0.998, 18.609], [9.252, 5.818, 6.282], [8.962, 2.128, 6.768], [5.623, 7.648, 11.045], [7.68, 1.414, 18.383], [9.746, 4.379, 5.639], [3.961, 7.389, 8.996], [6.796, 8.162, 7.543], [7.65, 5.815, 6.688], [4.055, 0.388, 8.123], [0.745, 3.134, 7.545], [2.159, 9.67, 9.715], [5.57, 6.813, 24.188], [8.87, 7.114, 22.104], [5.425, 0.491, 20.573], [5.001, 7.977, 18.457], [5.569, 2.929, 25.662], [7.6, 9.221, 21.875], [3.819, 4.225, 25.292], [6.535, 2.461, 15.262], [2.07, 2.93, 25.664], [7.321, 9.476, 25.289], [10.82, 0.446, 23.903], [7.32, 2.975, 23.707], [7.423, 0.876, 14.151], [5.572, 8.181, 25.659], [5.569, 10.621, 25.714], [9.825, 6.701, 17.466], [3.818, 2.974, 23.707], [8.52, 7.906, 18.484], [3.82, 9.475, 25.289], [7.97, 6.025, 19.181], [7.317, 4.225, 25.291], [7.316, 6.05, 21.136], [5.489, 2.006, 22.036], [2.063, 4.324, 21.934], [3.82, 0.447, 23.9], [7.394, 0.613, 20.969], [9.068, 6.811, 24.189], [10.823, 8.226, 23.703], [2.0, 1.688, 22.073], [9.32, 2.024, 22.06], [10.82, 9.473, 25.29], [10.844, 3.029, 19.991], [3.821, 5.698, 23.902], [10.206, 8.332, 19.537], [3.761, 4.255, 20.101], [2.069, 6.811, 24.187], [3.692, 2.974, 17.29], [3.569, 7.141, 19.805], [6.72, 8.692, 17.767], [9.07, 8.18, 25.66], [9.069, 10.622, 25.718], [7.494, 2.773, 21.498], [3.935, 8.687, 17.032], [2.185, 6.952, 22.029], [10.821, 2.973, 23.709], [10.592, 3.812, 21.78], [10.755, 7.863, 21.476], [2.329, 5.579, 20.288], [5.34, 6.071, 17.734], [5.571, 1.562, 24.189], [3.821, 8.224, 23.705], [2.069, 5.371, 25.714], [5.569, 5.371, 25.716], [3.71, 8.381, 21.52], [2.07, 1.561, 24.191], [9.071, 2.93, 25.664], [7.271, 8.171, 20.241], [5.63, 6.884, 22.03], [9.066, 5.371, 25.718], [7.318, 5.697, 23.902], [10.791, 5.79, 20.652], [7.323, 8.226, 23.704], [2.069, 8.18, 25.658], [7.322, 0.449, 23.901], [2.071, 10.621, 25.717], [3.503, 2.899, 21.615], [10.819, 4.225, 25.293], [3.87, 1.668, 20.022], [1.888, 9.259, 21.198], [9.543, 9.588, 21.773], [9.072, 1.563, 24.192], [10.817, 5.698, 23.904], [2.247, 1.507, 12.098], [5.436, 3.804, 18.656], [8.958, 0.45, 18.54], [1.745, 5.494, 18.296], [6.299, 4.314, 20.864], [2.033, 7.878, 11.781], [10.394, 0.468, 16.554], [3.456, 0.68, 17.875], [2.679, 4.303, 15.848], [7.834, 2.796, 19.264], [6.754, 9.288, 15.538], [1.273, 10.401, 18.25], [5.031, 4.144, 12.761], [0.348, 0.568, 20.489], [4.327, 6.117, 15.342], [8.671, 4.485, 21.643], [1.504, 7.784, 17.725], [9.45, 6.637, 15.211], [5.945, 4.198, 16.116], [9.743, 2.071, 14.285], [9.829, 3.87, 10.894], [3.137, 7.884, 14.031], [1.398, 7.319, 15.514], [0.572, 2.958, 16.325], [2.868, 5.686, 13.09], [9.837, 4.541, 18.47], [0.685, 5.466, 11.918], [5.417, 9.604, 22.007], [7.674, 1.786, 16.748], [4.364, 9.483, 19.694]]}, "run_times": ["melt and quench of 2 cells with the learned potential PET-MAD, 64 runs (174 atoms): 2,395 to 6,739 s each on 4 vCPUs (AMD EPYC, Intel Xeon).", "r²SCAN relaxation, 128 runs (174 atoms): 139 to 1,175 s each on 16 vCPUs (AMD EPYC, Intel Xeon).", "HSE06 single point, 4 runs (174 atoms): 492 to 1,382 s each on 16 vCPUs (AMD EPYC, Intel Xeon)."]}